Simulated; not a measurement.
{"formula": "Pr4CoBr5", "space_group": "C2/m", "property": "relaxed structure and formation energy", "method": {"name": "r²SCAN+rVV10", "program": "our DFT code"}, "notes": ["A learned potential took the relaxation's first steps, and DFT finished it. No distortion of lower symmetry was looked for, except any that an order of spins or orbitals brings, so the crystal may be unstable against one.", "The hull is built from a list of measured and predicted phases of these elements, in the same method. Most of those were relaxed by a learned potential and then loosely by DFT, which in a few left the potential's cell as it was.", "The states at the Fermi level are averaged over about 0.1 eV.", "A label such as Pr1 counts that element's sites, in the structure's order.", "Our list of phases has no other structure of this formula, so none was compared.", "Pr is calculated as trivalent, with its 4f electrons held in the core, so their moment and levels are left out. Its PAW file is pslibrary's, regenerated with an added f projector that was set by agreement with VASP.", "Holding 4f in the core leaves false steps in formation energy from one lanthanide to the next. The energy above the hull mostly cancels these steps. A frozen 4f shell overstates the lanthanides' contraction.", "Without a U, r²SCAN+rVV10 can turn an insulating oxide or halide with moments into a metal.", "r²SCAN+rVV10 can give a metal moments that are too large, or that the real one lacks, and can choose the wrong order."], "caution": "Some of these results are doubtful; see the notes after them.", "structure": {"cell": {"a": 18.845, "b": 4.049, "c": 8.608, "beta": 105.71}, "sites": [["Pr", "4i", 0.1523, 0, 0.0925], ["Pr", "4i", 0.501, 0, 0.2194], ["Co", "2a", 0, 0, 0], ["Br", "2c", 0, 0, 0.5], ["Br", "4i", 0.3284, 0, 0.1631], ["Br", "4i", 0.3298, 0, 0.6408]], "relaxed_in": "r²SCAN+rVV10", "before_relaxation": {"source": "a calculated one from the Alexandria database", "space_group": "C2/m", "cell": {"a": 19.264, "b": 4.072, "c": 8.77, "beta": 104.37}, "sites": [["Pr", "4i", 0.1493, 0, 0.0894], ["Pr", "4i", 0.4994, 0, 0.2121], ["Co", "2a", 0, 0, 0], ["Br", "2c", 0, 0, 0.5], ["Br", "4i", 0.3272, 0, 0.156], ["Br", "4i", 0.3339, 0, 0.6517]]}}, "values": {"formation_energy_eV_per_atom": -1.53, "energy_above_hull_meV_per_atom": 4, "band_gap_eV": 0.0, "states_at_fermi_level_per_eV_per_atom": 0.31, "unenhanced_sommerfeld_coefficient_mJ_per_K2_per_mol_of_atoms": 0.72, "density_g_per_cm3": 5.37, "volume_Å3_per_atom": 31.62, "magnetic_order_without_4f_moments": "antiferromagnetic", "kind_of_order_is_decided_in_this_method": true, "net_moment_without_4f_moments_μB_per_formula_unit": 0.0, "dimensions_of_bonding": 3, "is_polar": false, "nearest_neighbours_Å": {"Pr–Co": 2.76, "Pr–Br": 3.01}, "neighbours": {"Pr1": "1 Co at 2.76 Å, 5 Br (2 at 3.01, 2 at 3.08 and 1 at 3.21 Å) and 4 Pr (2 at 3.89 and 2 at 3.93 Å)", "Pr2": "2 Co at 2.77 Å (94° apart), 4 Br (1 at 3.09, 1 at 3.15 and 2 at 3.16 Å) and 5 Pr (1 at 3.77, 2 at 3.89 and 2 at 3.93 Å)", "Co": "6 Pr (2 at 2.76 and 4 at 2.77 Å) [octahedron, angles 86 to 94°]", "Br1": "4 Pr at 3.16 Å", "Br2": "4 Pr (2 at 3.08, 1 at 3.15 and 1 at 3.21 Å)", "Br3": "3 Pr (2 at 3.01 and 1 at 3.09 Å)"}, "lowest_mixture_of_other_formulas": [{"formula": "Pr3CoBr3", "space_group": "I4_132", "share_of_atoms": 0.56, "formation_energy_eV_per_atom": -1.344, "structure_is_from": "the Materials Project"}, {"formula": "Pr6CoBr10", "space_group": "P-1", "share_of_atoms": 0.34, "formation_energy_eV_per_atom": -1.771, "structure_is_from": "the Materials Project"}, {"formula": "Pr2Br3", "space_group": "C2/m", "share_of_atoms": 0.1, "formation_energy_eV_per_atom": -1.79, "structure_is_by_analogy": true}], "energy_above_that_mixture_meV_per_atom": 4}, "notes_on_the_results": {"notes": ["Through its 5 Br, Pr1 shares edges with 4 Pr, and corners with 5 Pr (Pr–Br–Pr 78 to 178°). Through its 4 Br, Pr2 shares an edge with 1 Pr, and corners with 9 Pr (Pr–Br–Pr 78 to 180°). That count leaves out Co.", "The formation energy is relative to double hcp Pr, ferromagnetic fcc Co (lower in r²SCAN+rVV10 than its usual form) and solid Br₂.", "In its magnetic order, a distortion shifts atoms by up to 0.01 Å, which is averaged out in the structure that is given."], "on_the_method": {"known_error": "On compounds with a large volume per atom in our tests, it missed measured formation enthalpies by 0.06 eV per atom and volumes by 1.7% on average. Its competing phases and elements may have used any of our builds. Put on one zero, their energies agreed within 0.13 meV per atom in nine of ten, but about one magnetic run in fifty ended in another state."}}, "run_times": {"relaxation_and_ground_state": ["The learned potential PET-OMat, first guess at the structure, which DFT may not use (10 atoms): 10 s on 4 vCPUs (AMD EPYC).", "Our DFT code, r²SCAN+rVV10 single point, 5 runs (10 atoms): from 6 s (80 k-points, light settings) to 50 s (36 k-points, spin-polarised) on 4 vCPUs, summing to 2.2 min.", "Our DFT code, r²SCAN+rVV10 single point, 15 runs: from 9 s (20 atoms, 40 k-points, light settings) to 67 s (20 atoms, 180 k-points, spin-polarised) on 16 vCPUs (Intel Xeon), summing to 7.6 min.", "Our DFT code, r²SCAN+rVV10 relaxation, 5 runs: from 24 s (10 atoms, 135 k-points, 6 steps) to 2.2 min (20 atoms, 60 k-points, spin-polarised, 8 steps) on 16 vCPUs (Intel Xeon), summing to 5.5 min.", "Our DFT code, r²SCAN+rVV10 single point with band energies (20 atoms, 180 k-points, bands at 202 k-points, spin-polarised): 2.4 min on 16 vCPUs (Intel Xeon).", "Together these used 4.3 vCPU-hours."]}}